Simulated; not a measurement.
{"material": "Re₃B on ZnO(0001)", "family": "contacts to zinc oxide and gallium oxide", "design": {"semiconductor": "ZnO", "face": "(0001)", "contact": "Re3B"}, "name": "Re₃B on ZnO(0001)", "semiconductor": "ZnO", "semiconductor_face": "(0001)", "contact": "Re3B", "contact_structure": "relaxed from COD 1511311", "contact_space_group": "Cmcm", "spin": "none, so any magnetic order is left out", "terminating_element": null, "segregated_element": null, "method": "Periodic cells of alternating semiconductor and contact, each with two interfaces and its own orientation of the contact, which takes the strain. The learned potential PET-MAD chose each cell's endings and arrangement. Our DFT code then relaxed all but the semiconductor's middle in r²SCAN (PAW, 480 eV). A barrier joins r²SCAN's Fermi level to the bulk's HSE06 band edges through the electrostatic potential in that middle, with spin–orbit coupling in the valence edge. It is the named face's, and the interface energy is the mean of that face's and the opposite one's. The interface energy is against the bulk semiconductor and the strained contact, whose strain energy is the learned potential's, at the chemical potentials given, which are in the middle of any range that is left free, and against the pure element for any added atoms. That with no reservoir has each cell at the potentials that favour it least, of those that the two crystals allow. A relaxation has settled once its forces are under 0.12 eV/Å and the next step promises under 0.03 eV, or once they are under 0.35 eV/Å and two steps have gained under 0.03 eV.", "check_against_measurements": {"summary": "This method failed its comparison with measurements on such contacts. Against published electron barriers of 28 contacts on ZnO and β-Ga₂O₃, it was 0.57 eV off (root mean square), and 0.28 eV too low on average. The difference between two contacts was 0.75 eV off, which is worse than the 0.25 eV of predicting none, as it makes barriers vary with the metal far more than measured ones do. Compounds and interface energies are unchecked. That comparison came before the search was made to favour stoichiometric faces, and a rerun of most of its cases was still worse than predicting none. The calculated gaps of ZnO and β-Ga₂O₃ are only 2.50 and 4.19 eV, against a measured 3.35 (as quoted in Allen's thesis, University of Canterbury, 2008) and 4.88 (as quoted by Mock et al., Physical Review B 96, 245205, 2017), so hole barriers are probably too low. So these values are this method's, and aren't known to be a real contact's.", "properties": {}}, "notes": ["on this polar face the barrier is rough, as the potential's slope in the semiconductor's middle is followed in a straight line to the face", "every interface is clean and at 0 K; the search lets the outer 3 to 4 Å of each crystal mix, which for a reactive metal can take up most or all of the contact, as that may be only 11 Å thick", "the search is short and can miss the lowest arrangement, and the barriers have no image lowering or band bending", "the k-mesh is shifted to leave out the zone's centre, so states at a band's very edge aren't sampled; a negative barrier means that the Fermi level lies in the band, and its size is rough", "VASP supplied the band edges' small steps from the k-mesh to the true extrema, and the spin–orbit shift", "in choosing the cells, any more or less O than a stoichiometric face has was priced at whichever end of the semiconductor's range of chemical potentials favours it least", "the search could add or remove outer atoms, so the element that meets the contact needn't be the one that usually ends this face"], "caution": "Some of these results are doubtful; see the notes after them.", "electron_barrier_eV": 0.14, "hole_barrier_eV": 2.36, "hse06_band_gap_eV": 2.5, "interface_energy_J_per_m2": 2.62, "interface_energy_with_no_reservoir_J_per_m2": 2.81, "values_are": "means over the cells", "cells_without_a_result": 0, "barrier_standard_error_eV": 0.4, "barrier_standard_error_is": "from these cells' scatter", "chemical_potentials_against_the_elements_eV": {"Zn": -1.64, "O": -1.64, "Re": -0.15, "B": -0.45}, "cells": [{"contact_face": "(001)", "contact_strains_percent": [1.6, -0.9], "area_angstrom2": 54.5, "formula": "B17O54Re44Zn54", "electron_barrier_eV": 0.54, "hole_barrier_eV": 1.96, "interface_energy_J_per_m2": 2.71, "rough_electron_barrier_at_the_opposite_face_eV": -0.36, "k_mesh": [4, 4, 1], "largest_force_eV_per_angstrom": 0.175, "relaxation_settled": true, "thickest_mixed_layer_angstrom": 0.0, "contact_atoms": 61, "contact_atoms_over_3.6_angstrom_from_the_semiconductors": 37, "structure_from_the_learned_potential": {"lattice_angstrom": [[-6.478, 0.0, 0.0], [1.619, -8.415, 0.0], [-2.28, -1.078, 37.565]], "species": ["Re", "Re", "Re", "Re", "Re", "Re", "Re", "Re", "B", "B", "B", "Re", "Re", "Re", "Re", "B", "B", "O", "O", "O", "O", "O", "O", "Zn", "Zn", "Zn", "Zn", "Zn", "Zn", "O", "O", "O", "O", "O", "O", "Zn", "Zn", "Zn", "Zn", "Zn", "Zn", "O", "O", "O", "O", "O", "O", "Zn", "Zn", "Zn", "Zn", "Zn", "Zn", "O", "O", "O", "O", "O", "O", "Zn", "Zn", "Zn", "Zn", "Zn", "Zn", "O", "O", "O", "O", "O", "O", "Zn", "Zn", "Zn", "Zn", "Zn", "Zn", "O", "O", "O", "O", "O", "O", "Zn", "Zn", "Zn", "Zn", "Zn", "Zn", "O", "O", "O", "O", "O", "O", "Zn", "Zn", "Zn", "Zn", "Zn", "Zn", "Zn", "Zn", "Zn", "O", "O", "O", "O", "O", "Zn", "O", "Zn", "Zn", "Zn", "Zn", "O", "O", "O", "Zn", "O", "O", "O", "Zn", "Zn", "Zn", "Re", "Re", "Re", "Re", "Re", "Re", "Re", "Re", "B", "B", "B", "B", "Re", "Re", "Re", "Re", "Re", "Re", "Re", "Re", "Re", "Re", "Re", "Re", "B", "B", "B", "B", "Re", "Re", "Re", "Re", "Re", "Re", "Re", "Re", "B", "B", "B", "B", "Re", "Re", "Re", "Re"], "cartesian_positions_angstrom": [[0.566, -8.172, -15.063], [-5.538, -1.894, -15.053], [-1.393, -6.053, -15.045], [-3.478, -3.988, -15.026], [-3.271, -7.666, -14.086], [1.048, -5.533, -14.008], [-2.816, -1.452, -13.926], [-0.844, -3.618, -13.794], [-4.704, -1.118, -13.082], [1.335, -7.322, -13.044], [-2.803, -3.377, -12.987], [-0.802, -7.453, -12.84], [-2.789, -5.482, -12.809], [-0.331, -0.999, -12.816], [-4.9, -3.227, -12.783], [-0.509, -5.288, -12.267], [-1.622, -2.481, -12.02], [-1.492, -8.23, -10.884], [-0.103, -5.395, -10.852], [-3.236, -5.689, -10.786], [0.032, -0.246, -10.765], [-4.838, -2.904, -10.736], [-1.762, -2.77, -10.62], [-4.903, -6.69, -10.368], [-4.684, -0.929, -10.3], [-3.31, -3.88, -10.031], [-1.672, -0.82, -10.027], [-0.028, -3.596, -10.008], [-1.627, -6.502, -10.006], [-4.886, -6.56, -8.347], [-4.799, -0.927, -8.281], [-3.253, -3.766, -8.107], [-0.005, -3.721, -8.099], [-1.618, -6.527, -8.099], [-1.62, -0.939, -8.104], [-4.805, -8.414, -7.582], [-3.308, -5.654, -7.504], [0.047, -5.621, -7.508], [-4.85, -2.749, -7.497], [-3.247, -0.003, -7.47], [-1.646, -2.81, -7.452], [-3.256, -5.619, -5.556], [-4.859, -2.791, -5.548], [0.012, -5.613, -5.557], [-1.624, -2.805, -5.51], [-1.618, -8.409, -5.528], [0.014, 0.004, -5.61], [-4.863, -6.564, -4.885], [0.006, -3.744, -4.891], [-1.621, -6.531, -4.895], [-3.251, -3.747, -4.889], [-4.864, -0.926, -4.885], [-1.601, -0.923, -4.896], [-4.858, -6.545, -2.929], [0.0, -3.74, -2.929], [-1.619, -6.545, -2.929], [-3.239, -3.74, -2.929], [-4.858, -0.935, -2.929], [-1.619, -0.935, -2.929], [-3.239, -5.61, -2.296], [-4.858, -2.805, -2.296], [0.0, -5.61, -2.296], [-1.619, -2.805, -2.296], [-1.619, -8.415, -2.296], [0.0, 0.0, -2.296], [-3.239, -5.61, -0.316], [-4.858, -2.805, -0.316], [0.0, -5.61, -0.316], [-1.619, -2.805, -0.316], [-1.619, -8.415, -0.316], [0.0, 0.0, -0.316], [-4.858, -6.545, 0.316], [0.0, -3.74, 0.316], [-1.619, -6.545, 0.316], [-3.239, -3.74, 0.316], [-4.858, -0.935, 0.316], [-1.619, -0.935, 0.316], [-4.858, -6.545, 2.296], [0.0, -3.74, 2.296], [-1.619, -6.545, 2.296], [-3.239, -3.74, 2.296], [-4.858, -0.935, 2.296], [-1.619, -0.935, 2.296], [-3.239, -5.61, 2.929], [-4.858, -2.805, 2.929], [0.0, -5.61, 2.929], [-1.619, -2.805, 2.929], [-1.619, -8.415, 2.929], [0.0, 0.0, 2.929], [-3.233, -5.611, 4.906], [-4.859, -2.807, 4.916], [-0.012, -5.606, 4.924], [-1.62, -2.797, 4.919], [-1.612, -8.415, 4.905], [-0.011, -0.006, 4.925], [-4.854, -6.538, 5.501], [-0.004, -3.732, 5.527], [-1.631, -6.559, 5.531], [-3.237, -3.747, 5.51], [-4.848, -0.931, 5.505], [-1.636, -0.937, 5.55], [-1.649, -2.824, 8.125], [-1.643, -8.412, 8.245], [-0.02, -5.632, 8.011], [-4.826, -0.914, 7.491], [-3.232, -3.758, 7.495], [-1.644, -6.584, 7.524], [-0.003, -3.722, 7.538], [-1.66, -0.943, 7.562], [-4.851, -8.417, 8.001], [-4.84, -6.524, 7.494], [-4.824, -2.78, 8.077], [-3.223, -5.601, 8.168], [0.083, -3.756, 10.532], [-1.543, -0.941, 10.68], [-0.023, 0.013, 9.975], [-4.826, -2.707, 10.045], [-3.228, -5.56, 10.15], [-4.936, -6.554, 10.649], [-1.663, -2.886, 10.175], [-0.057, -5.653, 10.003], [-3.247, 0.02, 10.311], [-3.387, -3.72, 11.042], [-5.103, -0.951, 10.956], [-1.595, -6.408, 11.015], [0.871, -4.952, 12.741], [-1.16, -2.78, 12.652], [-3.162, -0.633, 12.705], [-3.563, -7.05, 12.796], [-3.638, -3.105, 13.761], [-1.624, -5.224, 13.761], [-5.681, -1.018, 13.788], [0.375, -7.328, 13.792], [0.564, -3.197, 13.953], [-1.462, -1.119, 14.008], [-1.838, -7.424, 14.081], [-3.862, -5.296, 14.002], [0.703, -5.054, 15.301], [-3.35, -0.882, 15.31], [-1.319, -2.97, 15.28], [-3.759, -7.173, 15.324], [-3.146, -4.612, 16.134], [-1.108, -6.714, 16.148], [-5.184, -2.517, 16.142], [-0.72, -0.411, 16.147], [1.297, -6.5, 17.559], [-4.774, -0.199, 17.559], [-0.727, -4.4, 17.552], [-2.746, -2.309, 17.553], [-0.498, -2.192, 17.493], [-4.95, -4.292, 17.489], [-2.524, -0.092, 17.488], [-2.925, -6.395, 17.488], [-3.218, -4.669, 18.881], [-1.196, -6.774, 18.884], [-5.232, -2.568, 18.886], [-0.784, -0.46, 18.888], [-1.36, -2.989, 19.82], [0.658, -5.096, 19.819], [-3.374, -0.905, 19.818], [-3.788, -7.216, 19.815], [-4.017, -5.425, 21.092], [-1.965, -7.514, 21.092], [0.433, -3.328, 21.142], [-1.566, -1.204, 21.149], [-5.824, -1.145, 21.208], [-3.821, -3.238, 21.232], [0.237, -7.418, 21.192], [-1.796, -5.322, 21.205]]}, "structure_relaxed_in_r2scan": {"lattice_angstrom": [[-6.478, 0.0, 0.0], [1.619, -8.415, 0.0], [-2.309, -1.141, 37.611]], "species": ["Re", "Re", "Re", "Re", "Re", "Re", "Re", "Re", "B", "B", "B", "Re", "Re", "Re", "Re", "B", "B", "O", "O", "O", "O", "O", "O", "Zn", "Zn", "Zn", "Zn", "Zn", "Zn", "O", "O", "O", "O", "O", "O", "Zn", "Zn", "Zn", "Zn", "Zn", "Zn", "O", "O", "O", "O", "O", "O", "Zn", "Zn", "Zn", "Zn", "Zn", "Zn", "O", "O", "O", "O", "O", "O", "Zn", "Zn", "Zn", "Zn", "Zn", "Zn", "O", "O", "O", "O", "O", "O", "Zn", "Zn", "Zn", "Zn", "Zn", "Zn", "O", "O", "O", "O", "O", "O", "Zn", "Zn", "Zn", "Zn", "Zn", "Zn", "O", "O", "O", "O", "O", "O", "Zn", "Zn", "Zn", "Zn", "Zn", "Zn", "Zn", "Zn", "Zn", "O", "O", "O", "O", "O", "Zn", "O", "Zn", "Zn", "Zn", "Zn", "O", "O", "O", "Zn", "O", "O", "O", "Zn", "Zn", "Zn", "Re", "Re", "Re", "Re", "Re", "Re", "Re", "Re", "B", "B", "B", "B", "Re", "Re", "Re", "Re", "Re", "Re", "Re", "Re", "Re", "Re", "Re", "Re", "B", "B", "B", "B", "Re", "Re", "Re", "Re", "Re", "Re", "Re", "Re", "B", "B", "B", "B", "Re", "Re", "Re", "Re"], "cartesian_positions_angstrom": [[0.552, -8.161, -15.055], [-5.535, -1.886, -15.044], [-1.414, -6.049, -15.027], [-3.478, -3.981, -15.012], [-3.309, -7.651, -14.095], [1.081, -5.557, -14.009], [-2.834, -1.451, -14.004], [-0.816, -3.616, -13.836], [-4.711, -1.101, -13.084], [1.288, -7.365, -13.03], [-2.789, -3.376, -13.007], [-0.866, -7.497, -12.884], [-2.829, -5.498, -12.828], [-0.362, -1.039, -12.837], [-4.899, -3.228, -12.803], [-0.471, -5.337, -12.297], [-1.619, -2.509, -12.002], [-1.492, -8.241, -10.82], [-0.107, -5.428, -10.856], [-3.228, -5.654, -10.766], [0.023, -0.198, -10.697], [-4.844, -2.904, -10.728], [-1.742, -2.79, -10.595], [-4.907, -6.651, -10.399], [-4.701, -0.913, -10.313], [-3.315, -3.857, -10.012], [-1.66, -0.834, -10.017], [-0.017, -3.637, -10.015], [-1.634, -6.497, -10.013], [-4.884, -6.545, -8.334], [-4.798, -0.927, -8.256], [-3.251, -3.759, -8.077], [-0.004, -3.722, -8.092], [-1.618, -6.519, -8.085], [-1.62, -0.938, -8.077], [-4.804, -8.404, -7.603], [-3.306, -5.651, -7.508], [0.048, -5.621, -7.508], [-4.854, -2.745, -7.499], [-3.246, 0.004, -7.478], [-1.638, -2.808, -7.451], [-3.253, -5.617, -5.544], [-4.858, -2.789, -5.535], [0.015, -5.611, -5.544], [-1.62, -2.804, -5.496], [-1.615, -8.407, -5.518], [0.017, 0.007, -5.605], [-4.859, -6.564, -4.893], [0.01, -3.741, -4.897], [-1.618, -6.53, -4.903], [-3.249, -3.744, -4.898], [-4.862, -0.92, -4.895], [-1.597, -0.918, -4.908], [-4.858, -6.545, -2.929], [0.0, -3.74, -2.929], [-1.619, -6.545, -2.929], [-3.239, -3.74, -2.929], [-4.858, -0.935, -2.929], [-1.619, -0.935, -2.929], [-3.239, -5.61, -2.296], [-4.858, -2.805, -2.296], [0.0, -5.61, -2.296], [-1.619, -2.805, -2.296], [-1.619, -8.415, -2.296], [0.0, 0.0, -2.296], [-3.239, -5.61, -0.316], [-4.858, -2.805, -0.316], [0.0, -5.61, -0.316], [-1.619, -2.805, -0.316], [-1.619, -8.415, -0.316], [0.0, 0.0, -0.316], [-4.858, -6.545, 0.316], [0.0, -3.74, 0.316], [-1.619, -6.545, 0.316], [-3.239, -3.74, 0.316], [-4.858, -0.935, 0.316], [-1.619, -0.935, 0.316], [-4.858, -6.545, 2.296], [0.0, -3.74, 2.296], [-1.619, -6.545, 2.296], [-3.239, -3.74, 2.296], [-4.858, -0.935, 2.296], [-1.619, -0.935, 2.296], [-3.239, -5.61, 2.929], [-4.858, -2.805, 2.929], [0.0, -5.61, 2.929], [-1.619, -2.805, 2.929], [-1.619, -8.415, 2.929], [0.0, 0.0, 2.929], [-3.242, -5.601, 4.892], [-4.866, -2.798, 4.898], [-0.01, -5.594, 4.906], [-1.624, -2.794, 4.899], [-1.62, -8.403, 4.89], [-0.017, 0.009, 4.905], [-4.86, -6.528, 5.529], [-0.008, -3.723, 5.549], [-1.631, -6.54, 5.537], [-3.243, -3.734, 5.528], [-4.858, -0.92, 5.515], [-1.638, -0.93, 5.55], [-1.656, -2.807, 8.169], [-1.645, -8.388, 8.209], [-0.022, -5.606, 8.089], [-4.85, -0.898, 7.477], [-3.248, -3.731, 7.492], [-1.643, -6.541, 7.504], [-0.011, -3.707, 7.53], [-1.662, -0.936, 7.527], [-4.87, -8.406, 8.06], [-4.852, -6.512, 7.5], [-4.839, -2.759, 8.123], [-3.232, -5.58, 8.189], [0.062, -3.704, 10.623], [-1.61, -0.914, 10.757], [-0.061, 0.016, 10.013], [-4.845, -2.671, 10.071], [-3.236, -5.517, 10.146], [-4.903, -6.541, 10.691], [-1.673, -2.85, 10.17], [-0.041, -5.614, 10.063], [-3.267, 0.064, 10.188], [-3.382, -3.679, 11.043], [-5.022, -0.859, 10.921], [-1.624, -6.436, 10.986], [0.878, -4.968, 12.824], [-1.199, -2.804, 12.786], [-3.178, -0.692, 12.861], [-3.544, -7.086, 12.88], [-3.651, -3.137, 13.815], [-1.596, -5.272, 13.824], [-5.662, -1.012, 13.857], [0.433, -7.346, 13.875], [0.596, -3.191, 14.003], [-1.406, -1.103, 14.069], [-1.775, -7.416, 14.125], [-3.812, -5.303, 14.046], [0.755, -5.063, 15.344], [-3.306, -0.894, 15.374], [-1.277, -2.985, 15.328], [-3.703, -7.187, 15.388], [-3.098, -4.608, 16.153], [-1.067, -6.714, 16.175], [-5.147, -2.52, 16.172], [-0.688, -0.413, 16.187], [1.309, -6.512, 17.639], [-4.78, -0.197, 17.636], [-0.699, -4.41, 17.614], [-2.729, -2.313, 17.626], [-0.477, -2.202, 17.528], [-4.902, -4.294, 17.524], [-2.503, -0.091, 17.533], [-2.89, -6.39, 17.524], [-3.21, -4.705, 18.936], [-1.194, -6.802, 18.937], [-5.236, -2.599, 18.935], [-0.791, -0.493, 18.948], [-1.335, -3.03, 19.859], [0.666, -5.121, 19.873], [-3.384, -0.934, 19.851], [-3.783, -7.247, 19.864], [-4.027, -5.465, 21.165], [-1.985, -7.566, 21.16], [0.418, -3.382, 21.241], [-1.594, -1.262, 21.192], [-5.832, -1.205, 21.236], [-3.828, -3.286, 21.24], [0.231, -7.472, 21.223], [-1.809, -5.379, 21.257]]}}, {"contact_face": "(001)", "contact_strains_percent": [4.0, -3.2], "area_angstrom2": 54.5, "formula": "B22O54Re56Zn54", "electron_barrier_eV": -0.26, "hole_barrier_eV": 2.76, "interface_energy_J_per_m2": 2.53, "rough_electron_barrier_at_the_opposite_face_eV": 0.31, "k_mesh": [6, 4, 1], "largest_force_eV_per_angstrom": 0.141, "relaxation_settled": true, "thickest_mixed_layer_angstrom": 0.4, "contact_atoms": 78, "contact_atoms_over_3.6_angstrom_from_the_semiconductors": 54, "structure_from_the_learned_potential": {"lattice_angstrom": [[0.0, 5.61, 0.0], [-9.716, 0.0, 0.0], [-0.854, -0.891, 41.664]], "species": ["Re", "Re", "Re", "Re", "Re", "Re", "Re", "Re", "B", "B", "Re", "B", "Re", "Re", "Re", "B", "B", "Zn", "O", "O", "O", "O", "O", "O", "Zn", "Zn", "Zn", "Zn", "Zn", "O", "O", "O", "O", "O", "O", "Zn", "Zn", "Zn", "Zn", "Zn", "Zn", "O", "O", "O", "O", "O", "O", "Zn", "Zn", "Zn", "Zn", "Zn", "Zn", "O", "O", "O", "O", "O", "O", "Zn", "Zn", "Zn", "Zn", "Zn", "Zn", "O", "O", "O", "O", "O", "O", "Zn", "Zn", "Zn", "Zn", "Zn", "Zn", "O", "O", "O", "O", "O", "O", "Zn", "Zn", "Zn", "Zn", "Zn", "Zn", "O", "O", "O", "O", "O", "O", "Zn", "Zn", "Zn", "Zn", "Zn", "Zn", "O", "O", "O", "O", "Zn", "Zn", "Zn", "Zn", "Zn", "Zn", "O", "O", "O", "O", "O", "O", "O", "Zn", "Zn", "B", "Zn", "Zn", "Zn", "Zn", "O", "Re", "Re", "Re", "Re", "Re", "Re", "Re", "Re", "B", "B", "B", "B", "Re", "Re", "Re", "Re", "Re", "Re", "Re", "Re", "Re", "Re", "Re", "Re", "B", "B", "B", "B", "Re", "Re", "Re", "Re", "Re", "Re", "Re", "Re", "B", "B", "B", "B", "Re", "Re", "Re", "Re", "Re", "Re", "Re", "Re", "Re", "Re", "Re", "Re", "Re", "Re", "Re", "Re", "B", "B", "B", "B"], "cartesian_positions_angstrom": [[-0.269, 5.383, -15.344], [-5.162, 3.915, -15.199], [-5.247, 1.122, -15.156], [-0.308, 2.556, -15.2], [-2.979, 2.434, -14.329], [-2.992, 5.423, -14.283], [-7.812, 1.18, -14.034], [-7.606, 3.949, -14.013], [-9.668, 4.311, -13.459], [-9.252, 2.62, -13.119], [-5.564, 5.4, -12.985], [-3.911, 3.921, -12.99], [-0.957, 0.761, -13.025], [-5.621, 2.522, -12.943], [-1.617, 3.479, -12.606], [-7.682, 2.482, -12.193], [-2.952, 5.168, -12.066], [-8.174, 5.283, -11.759], [-6.34, 5.514, -11.008], [-0.176, 0.332, -11.027], [-4.982, 2.596, -10.879], [-7.97, 2.575, -10.834], [-3.257, 5.598, -10.749], [-1.639, 2.974, -10.61], [-3.269, 1.919, -10.203], [-4.98, 4.428, -10.125], [-9.686, 2.039, -10.053], [-6.434, 1.598, -9.993], [-1.423, 4.856, -9.982], [-3.247, 1.875, -8.234], [-4.854, 4.639, -8.212], [-0.005, 1.895, -8.14], [-6.467, 1.824, -8.107], [-1.606, 4.724, -8.099], [-8.106, 4.676, -8.146], [-8.083, 2.865, -7.525], [-1.64, 2.816, -7.512], [-3.272, 0.017, -7.527], [-6.524, 5.529, -7.501], [-9.629, 0.011, -7.483], [-4.852, 2.78, -7.485], [-6.464, -0.009, -5.533], [-8.093, 2.8, -5.542], [-3.248, 0.005, -5.567], [-4.852, 2.802, -5.54], [-0.003, 0.013, -5.516], [-1.631, 2.812, -5.554], [-8.097, 4.67, -4.901], [-0.0, 1.884, -4.901], [-4.854, 4.672, -4.893], [-6.484, 1.86, -4.903], [-1.623, 4.684, -4.906], [-3.235, 1.865, -4.892], [-8.097, 4.675, -2.929], [0.0, 1.87, -2.929], [-4.858, 4.675, -2.929], [-6.478, 1.87, -2.929], [-1.619, 4.675, -2.929], [-3.239, 1.87, -2.929], [-6.478, 0.0, -2.296], [-8.097, 2.805, -2.296], [-3.239, 0.0, -2.296], [-4.858, 2.805, -2.296], [0.0, 0.0, -2.296], [-1.619, 2.805, -2.296], [-6.478, 0.0, -0.316], [-8.097, 2.805, -0.316], [-3.239, 0.0, -0.316], [-4.858, 2.805, -0.316], [0.0, 0.0, -0.316], [-1.619, 2.805, -0.316], [-8.097, 4.675, 0.316], [0.0, 1.87, 0.316], [-4.858, 4.675, 0.316], [-6.478, 1.87, 0.316], [-1.619, 4.675, 0.316], [-3.239, 1.87, 0.316], [-8.097, 4.675, 2.296], [0.0, 1.87, 2.296], [-4.858, 4.675, 2.296], [-6.478, 1.87, 2.296], [-1.619, 4.675, 2.296], [-3.239, 1.87, 2.296], [-6.478, 0.0, 2.929], [-8.097, 2.805, 2.929], [-3.239, 0.0, 2.929], [-4.858, 2.805, 2.929], [0.0, 0.0, 2.929], [-1.619, 2.805, 2.929], [-6.47, 0.003, 4.914], [-8.106, 2.795, 4.916], [-3.246, -0.0, 4.912], [-4.859, 2.825, 4.918], [-0.003, 0.012, 4.961], [-1.614, 2.792, 4.917], [-8.071, 4.66, 5.482], [-0.001, 1.901, 5.558], [-4.858, 4.688, 5.558], [-6.474, 1.872, 5.51], [-1.649, 4.657, 5.486], [-3.249, 1.866, 5.51], [-3.252, 1.857, 7.484], [-6.479, 1.874, 7.483], [-8.097, 4.643, 7.494], [-1.619, 4.632, 7.5], [-9.72, -0.016, 7.768], [-4.861, 2.823, 8.049], [-6.516, 0.022, 8.136], [-3.195, 0.013, 8.166], [-1.698, 2.792, 8.202], [-8.027, 2.811, 8.217], [-4.856, 4.713, 7.556], [-9.713, 1.887, 7.615], [-4.889, 2.636, 10.006], [-6.686, 0.032, 10.08], [-3.02, -0.01, 10.107], [-1.765, 2.691, 10.147], [-7.993, 2.788, 10.176], [-0.016, 2.083, 10.686], [-4.853, 5.807, 10.719], [-4.873, 3.102, 11.206], [-7.215, 4.215, 11.364], [-7.21, 1.409, 11.435], [-2.364, 4.203, 11.376], [-2.445, 1.383, 11.492], [-0.269, 4.487, 11.636], [-4.765, 4.371, 12.917], [-9.596, 0.338, 12.94], [-9.552, 3.107, 13.041], [-4.776, 1.596, 12.991], [-2.626, 0.261, 13.98], [-2.642, 3.065, 14.001], [-7.463, 1.614, 14.067], [-7.482, 4.42, 14.054], [-5.738, 3.034, 14.319], [-5.747, 0.196, 14.307], [-0.876, 4.483, 14.331], [-0.875, 1.675, 14.323], [-4.416, 1.628, 15.577], [-4.407, 4.439, 15.575], [-9.261, 0.253, 15.582], [-9.258, 3.059, 15.614], [-6.765, 0.233, 16.382], [-6.762, 3.044, 16.39], [-1.919, 1.643, 16.337], [-1.916, 4.448, 16.338], [-3.748, 0.234, 17.863], [-3.747, 3.04, 17.863], [-8.611, 1.641, 17.894], [-8.609, 4.452, 17.898], [-0.651, 0.241, 17.628], [-0.654, 3.046, 17.639], [-5.505, 1.636, 17.663], [-5.502, 4.442, 17.665], [-6.482, 0.239, 19.086], [-6.481, 3.044, 19.089], [-1.614, 1.643, 19.05], [-1.611, 4.451, 19.053], [-9.072, 0.244, 20.226], [-9.071, 3.044, 20.224], [-4.225, 1.64, 20.18], [-4.227, 4.447, 20.18], [-5.206, 0.238, 21.613], [-5.221, 3.042, 21.594], [-0.339, 1.644, 21.643], [-0.33, 4.449, 21.629], [-2.101, 0.245, 21.367], [-2.098, 3.043, 21.37], [-6.941, 1.638, 21.432], [-6.94, 4.449, 21.432], [-8.788, 0.248, 22.924], [-8.783, 3.042, 22.923], [-3.97, 1.65, 22.858], [-3.97, 4.432, 22.854], [-6.28, 0.24, 23.771], [-6.286, 3.037, 23.764], [-1.442, 1.647, 23.674], [-1.436, 4.444, 23.648], [-3.282, 0.226, 25.082], [-3.28, 3.034, 25.18], [-8.165, 1.662, 25.295], [-8.166, 4.456, 25.262], [-0.195, 0.266, 24.958], [-0.201, 3.041, 24.942], [-5.029, 1.632, 25.022], [-5.037, 4.437, 25.021]]}, "structure_relaxed_in_r2scan": {"lattice_angstrom": [[0.0, 5.61, 0.0], [-9.716, 0.0, 0.0], [-0.759, -0.898, 41.69]], "species": ["Re", "Re", "Re", "Re", "Re", "Re", "Re", "Re", "B", "B", "Re", "B", "Re", "Re", "Re", "B", "B", "Zn", "O", "O", "O", "O", "O", "O", "Zn", "Zn", "Zn", "Zn", "Zn", "O", "O", "O", "O", "O", "O", "Zn", "Zn", "Zn", "Zn", "Zn", "Zn", "O", "O", "O", "O", "O", "O", "Zn", "Zn", "Zn", "Zn", "Zn", "Zn", "O", "O", "O", "O", "O", "O", "Zn", "Zn", "Zn", "Zn", "Zn", "Zn", "O", "O", "O", "O", "O", "O", "Zn", "Zn", "Zn", "Zn", "Zn", "Zn", "O", "O", "O", "O", "O", "O", "Zn", "Zn", "Zn", "Zn", "Zn", "Zn", "O", "O", "O", "O", "O", "O", "Zn", "Zn", "Zn", "Zn", "Zn", "Zn", "O", "O", "O", "O", "Zn", "Zn", "Zn", "Zn", "Zn", "Zn", "O", "O", "O", "O", "O", "O", "O", "Zn", "Zn", "B", "Zn", "Zn", "Zn", "Zn", "O", "Re", "Re", "Re", "Re", "Re", "Re", "Re", "Re", "B", "B", "B", "B", "Re", "Re", "Re", "Re", "Re", "Re", "Re", "Re", "Re", "Re", "Re", "Re", "B", "B", "B", "B", "Re", "Re", "Re", "Re", "Re", "Re", "Re", "Re", "B", "B", "B", "B", "Re", "Re", "Re", "Re", "Re", "Re", "Re", "Re", "Re", "Re", "Re", "Re", "Re", "Re", "Re", "Re", "B", "B", "B", "B"], "cartesian_positions_angstrom": [[-0.238, 5.414, -15.37], [-5.128, 3.925, -15.229], [-5.152, 1.131, -15.164], [-0.328, 2.579, -15.208], [-2.991, 2.483, -14.351], [-2.995, 5.404, -14.306], [-7.792, 1.236, -14.069], [-7.62, 4.017, -14.049], [-9.718, 4.25, -13.501], [-9.288, 2.547, -13.112], [-5.669, 5.396, -13.051], [-3.951, 3.974, -12.942], [-1.006, 0.682, -12.991], [-5.656, 2.551, -12.988], [-1.64, 3.422, -12.59], [-7.682, 2.572, -12.179], [-2.835, 5.184, -12.019], [-8.124, 5.222, -11.735], [-6.277, 5.566, -10.991], [-0.106, 0.268, -10.984], [-4.982, 2.627, -10.837], [-7.976, 2.658, -10.816], [-3.246, 5.572, -10.701], [-1.645, 2.95, -10.571], [-3.29, 1.898, -10.201], [-4.937, 4.458, -10.131], [-9.675, 2.007, -10.083], [-6.443, 1.653, -10.001], [-1.413, 4.838, -9.971], [-3.25, 1.867, -8.209], [-4.853, 4.635, -8.186], [-0.004, 1.887, -8.146], [-6.479, 1.819, -8.091], [-1.602, 4.719, -8.073], [-8.107, 4.67, -8.095], [-8.091, 2.851, -7.527], [-1.637, 2.808, -7.53], [-3.269, 0.011, -7.526], [-6.513, 5.528, -7.509], [-9.635, 0.016, -7.482], [-4.858, 2.776, -7.496], [-6.462, -0.015, -5.52], [-8.095, 2.792, -5.527], [-3.247, -0.002, -5.551], [-4.853, 2.794, -5.533], [-0.004, 0.009, -5.499], [-1.631, 2.804, -5.551], [-8.095, 4.667, -4.915], [-0.003, 1.881, -4.908], [-4.854, 4.664, -4.902], [-6.483, 1.854, -4.913], [-1.622, 4.675, -4.917], [-3.235, 1.86, -4.904], [-8.097, 4.675, -2.929], [0.0, 1.87, -2.929], [-4.858, 4.675, -2.929], [-6.478, 1.87, -2.929], [-1.619, 4.675, -2.929], [-3.239, 1.87, -2.929], [-6.478, 0.0, -2.296], [-8.097, 2.805, -2.296], [-3.239, 0.0, -2.296], [-4.858, 2.805, -2.296], [0.0, 0.0, -2.296], [-1.619, 2.805, -2.296], [-6.478, 0.0, -0.316], [-8.097, 2.805, -0.316], [-3.239, 0.0, -0.316], [-4.858, 2.805, -0.316], [0.0, 0.0, -0.316], [-1.619, 2.805, -0.316], [-8.097, 4.675, 0.316], [0.0, 1.87, 0.316], [-4.858, 4.675, 0.316], [-6.478, 1.87, 0.316], [-1.619, 4.675, 0.316], [-3.239, 1.87, 0.316], [-8.097, 4.675, 2.296], [0.0, 1.87, 2.296], [-4.858, 4.675, 2.296], [-6.478, 1.87, 2.296], [-1.619, 4.675, 2.296], [-3.239, 1.87, 2.296], [-6.478, 0.0, 2.929], [-8.097, 2.805, 2.929], [-3.239, 0.0, 2.929], [-4.858, 2.805, 2.929], [0.0, 0.0, 2.929], [-1.619, 2.805, 2.929], [-6.477, -0.005, 4.897], [-8.105, 2.784, 4.903], [-3.249, -0.008, 4.894], [-4.866, 2.81, 4.906], [-0.007, 0.001, 4.944], [-1.626, 2.782, 4.905], [-8.072, 4.649, 5.496], [-0.006, 1.896, 5.563], [-4.863, 4.68, 5.557], [-6.476, 1.859, 5.538], [-1.657, 4.648, 5.5], [-3.257, 1.854, 5.535], [-3.274, 1.838, 7.494], [-6.478, 1.853, 7.499], [-8.106, 4.631, 7.487], [-1.631, 4.627, 7.491], [-9.728, -0.027, 7.77], [-4.868, 2.818, 8.087], [-6.513, -0.006, 8.188], [-3.219, -0.012, 8.218], [-1.712, 2.785, 8.225], [-8.036, 2.797, 8.242], [-4.866, 4.708, 7.518], [-9.727, 1.873, 7.584], [-4.928, 3.121, 10.008], [-6.7, -0.05, 10.104], [-3.056, -0.069, 10.132], [-1.774, 2.657, 10.133], [-8.035, 2.721, 10.163], [-0.044, 2.062, 10.728], [-4.876, 5.688, 10.813], [-4.882, 2.677, 11.21], [-7.399, 4.191, 11.397], [-7.188, 1.356, 11.478], [-2.32, 4.195, 11.41], [-2.506, 1.396, 11.532], [-0.262, 4.494, 11.623], [-4.766, 4.393, 13.086], [-9.635, 0.373, 12.986], [-9.624, 3.12, 13.078], [-4.774, 1.618, 12.984], [-2.673, 0.28, 14.032], [-2.66, 3.082, 14.041], [-7.577, 1.633, 14.074], [-7.512, 4.441, 14.082], [-5.82, 3.009, 14.357], [-5.825, 0.245, 14.332], [-0.936, 4.509, 14.388], [-0.913, 1.683, 14.375], [-4.429, 1.65, 15.624], [-4.43, 4.462, 15.611], [-9.269, 0.261, 15.609], [-9.276, 3.087, 15.634], [-6.839, 0.259, 16.395], [-6.843, 3.056, 16.399], [-1.991, 1.658, 16.372], [-2.006, 4.471, 16.375], [-3.734, 0.256, 17.955], [-3.739, 3.06, 17.941], [-8.598, 1.666, 17.967], [-8.593, 4.471, 17.978], [-0.634, 0.262, 17.601], [-0.633, 3.067, 17.614], [-5.485, 1.655, 17.638], [-5.486, 4.464, 17.625], [-6.416, 0.255, 19.07], [-6.415, 3.064, 19.071], [-1.549, 1.662, 19.053], [-1.551, 4.464, 19.046], [-9.101, 0.261, 20.261], [-9.098, 3.066, 20.264], [-4.263, 1.659, 20.239], [-4.254, 4.466, 20.243], [-5.197, 0.257, 21.689], [-5.208, 3.062, 21.683], [-0.32, 1.663, 21.693], [-0.316, 4.471, 21.7], [-2.073, 0.26, 21.355], [-2.073, 3.07, 21.362], [-6.933, 1.66, 21.388], [-6.938, 4.466, 21.39], [-8.688, 0.267, 22.945], [-8.683, 3.062, 22.939], [-3.847, 1.664, 22.891], [-3.853, 4.46, 22.886], [-6.24, 0.257, 23.746], [-6.248, 3.062, 23.741], [-1.385, 1.667, 23.692], [-1.388, 4.459, 23.682], [-3.182, 0.257, 25.148], [-3.194, 3.057, 25.212], [-8.036, 1.664, 25.308], [-8.038, 4.466, 25.29], [-0.081, 0.287, 24.95], [-0.083, 3.059, 24.948], [-4.944, 1.656, 24.951], [-4.949, 4.452, 24.978]]}}], "notes_on_the_results": {"notes": ["at electron barriers under 0.37 eV the Fermi level is inside r²SCAN's own conduction band, whose electrons may hold the barrier up", "the search could add or remove atoms at the chemical potentials given, as if from a reservoir, and the interface energy includes what that gained; had the two crystals been their only source, with pure elements left over, the same cells would give 2.81 J/m², or less if those elements reacted in turn"]}, "run_times": ["structure search with the learned potential PET-MAD, 2 runs (169 to 186 atoms): 1,036 to 1,037 s each on 16 vCPUs (AMD EPYC).", "r²SCAN relaxation in our DFT code, 2 runs (169 to 186 atoms): 232 to 528 s each on 16 vCPUs (AMD EPYC, Intel Xeon).", "r²SCAN single point in our DFT code (169 atoms): 1,033 s on 16 vCPUs (AMD EPYC).", "r²SCAN single point in our DFT code (186 atoms): 194 s on 60 vCPUs (AMD EPYC)."]}